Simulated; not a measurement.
{"formula": "BaBrCl", "space_group": "Pnma", "property": "spin–orbit splittings at the band edges", "method": {"name": "r²SCAN with spin–orbit coupling", "program": "our DFT code", "known_error": "In our tests on 11 semiconductors with no atom heavier than tellurium, r²SCAN's split-off energies were typically 5% under the measured ones (in Carrier and Wei, arXiv:cond-mat/0403409), while its gaps are usually too narrow, and its spin splittings have had only one test against measurement (Sakano et al., arXiv:1205.3005)."}, "notes": ["The bands, and so the gap, were made self-consistent with spin–orbit coupling, with no atom moved.", "The crystal has an inversion, which with time reversal keeps every level twofold, so no band's spins are split.", "The remaining notes are on the crystal's structure and ground state.", "A crystal with this formula and space group has been made, but this one began from another, predicted structure, and needn't have the same arrangement of atoms.", "Only estimates put some other structures of this formula higher, so one may still be lower. They rest partly on a stored DFT result in VASP's r²SCAN+rVV10, shifted by a fit to the scale of our DFT code's r²SCAN+rVV10, and partly on a structure that a learned potential relaxed, and DFT didn't.", "The gap of a halide in r²SCAN+rVV10 is typically 25 to 35% too narrow, by our tests."], "caution": "Some of these results are doubtful; see the notes after them.", "values": {"r²SCAN_gap_without_the_coupling_eV": 4.95, "r²SCAN_gap_with_the_coupling_eV": 4.83, "valence_top_at": "Γ", "conduction_bottom_at": "Γ", "valence_spin_splitting_meV": 0, "valence_spin_splitting_coefficient_α_eV_Å": 0, "conduction_spin_splitting_meV": 0, "conduction_spin_splitting_coefficient_α_eV_Å": 0}, "structure": {"cell": {"a": 8.132, "b": 4.796, "c": 9.482}, "sites": [["Ba", "4c", 0.2361, 0.25, 0.1223], ["Br", "4c", 0.4704, 0.25, 0.828], ["Cl", "4c", 0.3565, 0.25, 0.433]], "relaxed_in": "r²SCAN+rVV10", "starting_structure": "a calculated one from the Alexandria database"}, "ground_state": {"method": "r²SCAN+rVV10", "program": "our DFT code", "energy_above_hull_meV_per_atom": 0, "magnetic_order": "none"}, "notes_on_the_results": {"notes": ["Without the coupling, the valence edge at Γ has three levels within 168 meV. With it, the second pair of levels there lies 103 meV lower than the first, and the third 429 meV lower. The closest fit to one threefold level has a split-off energy of 358 meV. That doesn't count as a value, since without the coupling another level lies only 208 meV beyond them, and may be among those pairs.", "Without the coupling, the conduction edge isn't a threefold level that lies clear of the other bands, so it gets no split-off energy."]}, "run_times": {"this_property": ["Our DFT code, r²SCAN single point, 2 runs (12 atoms): 11 s (45 k-points) and 20 s (108 k-points) on 4 vCPUs (Intel Xeon).", "Our DFT code, r²SCAN single point with band energies (12 atoms, 45 k-points, bands at 54 k-points): 9 s on 16 vCPUs (Intel Xeon).", "Our DFT code, r²SCAN single point with band energies (12 atoms, 45 k-points, bands at 4 k-points): 12 s on 4 vCPUs (Intel Xeon).", "Our DFT code, r²SCAN+SOC single point with band energies (12 atoms, 45 k-points, with a search for the band edges over many further k-points): 21 s on 16 vCPUs (Intel Xeon).", "Together these used 11 vCPU-minutes."]}}